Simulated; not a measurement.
{"formula": "RbGa3Cl8", "space_group": "C2/m", "property": "refractive index and optical absorption", "method": {"name": "r²SCAN+rVV10 by independent particles, moved to HSE06's gap, without excitons, local fields, phonons or spin–orbit coupling", "program": "dft", "known_error": "In our tests on 54 crystals with direct gaps over 1.2 eV, it missed the refractive index measured below the gap by 3% on average, while Abbe numbers were about a quarter too high, and absorption near the edge was often only half the measured."}, "notes": ["The onsets rest on HSE06's gap, which is too narrow in such halides, and leave out excitons, which lower a real edge and so take back part of that error. In our tests on five, that gap lay from 1.5 eV under the measured edge of absorption to 0.3 above it.", "Coordinates of k are in the reciprocal axes of the conventional cell.", "The remaining notes are on the crystal's structure and ground state.", "The gap of a halide in r²SCAN+rVV10 is typically 25 to 35% too narrow, by our tests."], "caution": "The crystal's structure or ground state is in some doubt; see the notes after the results.", "values": {"refractive_index_at_long_wavelengths": 1.72, "electronic_permittivity": 2.94, "refractive_index_at_589_nm": 1.75, "refractive_index_at_589_nm_by_polarisation": {"along b": 1.73, "at 28° from a": 1.73, "at 32° from c": 1.77}, "birefringence_at_long_wavelengths": 0.038, "birefringence_at_589_nm": 0.041, "abbe_number": 32, "onset_of_direct_absorption_at_1_per_μm_eV": 5.19, "onset_above_band_gap_eV": 0.11, "onset_of_direct_absorption_at_10_per_μm_eV": 5.23, "direct_absorption_at_589_nm_per_μm": 0, "efficiency_of_an_ideal_solar_cell_0.5_μm_thick_by_direct_absorption_percent": 0.0}, "structure": {"cell": {"a": 9.902, "b": 7.125, "c": 10.169, "beta": 93.58}, "sites": [["Rb", "2a", 0, 0, 0], ["Ga", "2c", 0, 0, 0.5], ["Ga", "4i", 0.4324, 0, 0.7371], ["Cl", "4i", 0.3082, 0, 0.5532], ["Cl", "4i", 0.3288, 0, 0.9205], ["Cl", "8j", 0.0624, 0.2509, 0.7392]], "relaxed_in": "r²SCAN+rVV10", "starting_structure": "a calculated one from the Alexandria database"}, "ground_state": {"method": "r²SCAN+rVV10", "program": "dft", "energy_above_hull_meV_per_atom": 44, "magnetic_order": "none"}, "notes_on_the_results": {"notes": ["Every transition is moved up by 0.76 eV, which makes the least direct gap 5.19 eV, as in HSE06. The band gap in HSE06 is 5.07 eV, and without phonons nothing is absorbed between the two.", "The transition across r²SCAN+rVV10's least direct gap, at a point near k = (0.33, 0, 0), is allowed: its Kane energy 2|p|²/m is 1.16 eV, as a mean over polarisations.", "The polarisations' onsets lie close together: their spread, from where one reaches 1 per μm to where all do, is 0.08 eV.", "Up to 12 eV, the mean ε₂, smoothed by 0.1 eV, has peaks of 1.3 at 5.4 eV, 4.3 at 6.9 eV, 3.8 at 9.4 eV and 3.8 at 9.9 eV.", "The remaining notes are on the crystal's structure and ground state.", "The crystal's relaxation moved far from the starting structure."]}, "run_times": {"this_property": ["HSE06 single point with band energies (12 atoms, 18 k-points, bands at 7 k-points): 29 s on 16 vCPUs (Intel Xeon).", "r²SCAN+rVV10 single point with independent-particle optics (12 atoms, 50 k-points, 115 bands, k·p interpolation between the k-points): 77 s on 4 vCPUs (Intel Xeon).", "r²SCAN+rVV10 single point with independent-particle optics (12 atoms, 50 k-points, 1 k-point for the optics, 31 empty bands): 47 s on 4 vCPUs (Intel Xeon).", "Together these used 16 vCPU-minutes."]}}